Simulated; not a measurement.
{"subject": "A step of wet etching: the Si–H bond of Si(SiH₃)₃–H, attacked in water by HF with acetic acid, with 3 further water molecules", "context": "The cluster is a free molecule that stands for one site of silicon, with no lattice to hold it. The etchant is met in HF diluted with acetic acid. Clusters and etchants are crossed systematically, so this needn't be a workable etch, and one step's rate isn't a film's etch rate.", "cluster_smiles": "[SiH3][Si:1]([SiH3])([SiH3])[H:2]", "etchant_smiles": "[FH:3].CC(O)=O", "numbered_atoms": "1 is the centre, 2 leaves it, and 3 or an atom like it attacks. Protons on N, O, S and halogens are free to move, so the names are of the starting forms.", "total_charge": 0, "method": {"search": "A learned potential (OrbMol-v2), with a correction for the solvent that we fitted to DFT, searched at random for the complexes, intermediates and saddles, with protons passing directly or by way of the other molecules. It kept only paths on which the named etchant breaks the named bond, though a water may bind the centre too, and which leave the cluster's other bonds whole. So an attack by another of the molecules, on another bond or on a capping group may be faster. Most of that search ran on a quicker network that we taught to copy the potential, which then refined the lowest. All structures are closed shells, so no path by way of radicals, or of the solid's own electrons and holes, was searched.", "structures_and_vibrations": "B3LYP-D4 in PySCF, in a C-PCM continuum of water with SMD's radii (but at least 2 Å for metals), then converged the lowest candidates, followed each saddle downhill to both its ends by relaxations in short steps, and gave the vibrations, by differences of its forces. Its basis is def2-SVP on H to F, and def2-TZVP on heavier atoms without the main groups' f functions, with diffuse functions on N, chalcogens and halogens. Every structure, vibration and energy here is from DFT or beyond. ", "energies": "Final energies are single points by PySCF, in the def2-TZVPD basis with density fitting, in SMD's continuum of water at 25 °C, with SMD18's radii for Br and I and at least 2 Å for each metal. Elements past Kr have def2's scalar-relativistic core potentials, and there is no other relativity, no spin–orbit coupling and no counterpoise correction. The second continuum is C-PCM, with 1.2 times the van der Waals radii (1.32 Å for H, and at least 2.4 Å for metals) and no surface tensions. The values in a vacuum are on the same structures. There most ions with two or more negative charges don't bind their last electrons, which only the basis holds in. CCSD(T) is a composite estimate of its basis limit in a vacuum, with ωB97M-V's solvation energy added: Hartree–Fock in quadruple zeta, MP2's correlation extrapolated from triple and quadruple zeta (both by PySCF), and Psi4's DLPNO-CCSD(T) less its local MP2 in triple zeta, with its normal cut-offs, but for a tight one on pairs and looser ones on triples. The bases are jun-cc-pV(n+d)Z for H, B to F and Al to Cl, cc-pwCVnZ for the d block, and aug-cc-pwCVnZ less its highest diffuse shell for the heavier p block, with core potentials from Cu on. The d block's outer cores and the heavier p block's d shells are correlated, and other cores are frozen. On 14 small reactions of ours, the local approximation was 0.014 eV (0.6% of their mean size) from canonical CCSD(T) on average, and at most 0.04 eV (3%), and bound every complex a little too weakly.", "charges_and_bond_orders": "Charges, Wiberg's bond orders (both in intrinsic atomic orbitals) and frontier levels are ωB97M-V's in SMD. Atoms are numbered by their lines in that point's own structure, and angles are in degrees.", "free_energies": "A free energy adds to each method's energy the zero-point and thermal terms of a rigid rotor and harmonic oscillator, with Grimme's free-rotor entropy for soft modes, at 1 mol/L. Each state is the lowest arrangement that was found for it, with no symmetry number or entropy of conformers, so values are for one bond. Changes of conformer and of hydrogen bonds, the moves of protons away from an intermediate's centre or within the reactants' and products' complexes, and a metal's uptake of water are all taken to be fast.", "barriers_and_rates": "The barrier is the largest rise in free energy along the path, from the separate reactants, their complex, or any intermediate that is reached before that rise's top. B3LYP-D4, with estimated thermal terms, judges which minima off the path are so reached. But where such a minimum seemed deep enough to raise the barrier, and its way in lay within about 30 kJ/mol of that top, ωB97M-V at 25 °C settles it for all methods. Every method's barrier is along the path that is lowest by ωB97M-V, which needn't be its own lowest. Rates are Eyring's, with no tunnelling or recrossing. The continuum is that of pure water at 25 °C at every temperature, which is a rough stand-in for a hot or concentrated bath, and its own entropy is counted in the energy. Bringing molecules together costs a gas's entropy here, so a barrier from the separate reactants probably grows too fast with temperature, by roughly 15 kJ/mol in 100 K, and these rates give no reliable activation energy."}, "known_errors": "These calculations missed their check against measurements, in every method. On 31 measured rates of molecules in water, ωB97M-V's barriers are 13 kJ/mol (17%) off on average, which is over a hundredfold in rate. It orders 49 of 53 clearly different pairs of molecules' rates rightly, but its differences are about as far off as the measured ones are large. Against 19 etch rates of Si, Ge and their compounds, each taken as one site's barrier, it's 27 kJ/mol (30%) off, and orders only 16 of 21 clear pairs rightly, so it doesn't predict selectivities. Its 22 activation energies are 30 kJ/mol (51%) too low on average. No molecule tested an oxidation, fluoride's attack on Si, or any bond of Si or Ge but Si–O, and nothing tested HfO₂, ZrO₂, a low-k film or any III–V compound but AlN. For Si–Si and Si–H bonds, ωB97M-V's barriers are 4 kJ/mol (5%) off on average against five etch rates of silicon, in baths with no oxidant. In our own tests, three new searches in place of the one, with an earlier and less thorough way of following them up, moved 102 barriers by 4 kJ/mol (6%) on average, 13 of them by over 10, and by at most 26. Converging and vibrating the structures again in a triple-zeta basis on every atom moved 21 smaller cases' barriers by 1.2 kJ/mol (1.4%) on average, and by at most 4. The forces leave out the grid's response. Adding it, on a finer grid, moved 34 structures' free energies by 0.3 kJ/mol on average (0.4% of a typical barrier), and by at most 3.", "separate_reactants": {"about": "The zero of every level is the cluster alone at 1 mol/L, and the etchant together with its waters at 1 mol/L, each in the continuum. That leaves out the coming together of C₂H₄O₂ and HF from a dilute bath, whose free energy is +5 kJ/mol by ωB97M-V at 1 mol/L, from three waters round each.", "cluster": {"centre": "Si2", "centre's_charge": -0.0, "centre's_neighbours": [{"atoms": "Si2–H8", "group": "H, which leaves", "length_ang": 1.491, "bond_order": 0.96, "charge": -0.09}, {"atoms": "Si2–Si1", "group": "SiH₃", "length_ang": 2.346, "bond_order": 1.0, "charge": 0.41, "angle_from_the_leaving_atom": 109}, {"atoms": "Si2–Si3", "group": "SiH₃", "length_ang": 2.346, "bond_order": 1.0, "charge": 0.41, "angle_from_the_leaving_atom": 109}, {"atoms": "Si2–Si4", "group": "SiH₃", "length_ang": 2.346, "bond_order": 1.0, "charge": 0.41, "angle_from_the_leaving_atom": 109}], "highest_filled_eV": -9.767, "lowest_empty_eV": 1.078}, "etchant_with_its_waters": {"molecules": "C₂H₄O₂ + HF + 3 H₂O", "highest_filled_eV": -10.749}}, "mechanism": "direct: no adduct of the new group was found to lie on the path", "lowest_path_found": [{"point": "the reactants' complex", "molecules": "Si₄H₁₀ + C₂H₄O₂ + HF + 3 H₂O", "free_energy_at_25_C_kJ_per_mol": {"ωB97M-V": 24.2, "PBE0-D3(BJ)": 25.4, "r²SCAN-D4": 26.2, "LC-ωPBE-D3(BJ)": 23.0, "ωB97M-V in C-PCM": 33.5}, "energy_without_thermal_terms_by_ωB97M-V_kJ_per_mol": -29.8, "centre": "Si2", "centre's_charge": -0.01, "centre's_neighbours": [{"atoms": "Si2–H5", "group": "H, which leaves", "length_ang": 1.483, "bond_order": 0.96, "charge": -0.09}, {"atoms": "Si2–Si1", "group": "SiH₃", "length_ang": 2.346, "bond_order": 1.0, "charge": 0.41, "angle_from_the_leaving_atom": 110}, {"atoms": "Si2–Si3", "group": "SiH₃", "length_ang": 2.345, "bond_order": 1.0, "charge": 0.41, "angle_from_the_leaving_atom": 109}, {"atoms": "Si2–Si4", "group": "SiH₃", "length_ang": 2.347, "bond_order": 1.0, "charge": 0.41, "angle_from_the_leaving_atom": 110}]}, {"point": "saddle 1", "what": "Between the two ends of its descents, Si2–F6 forms, Si2–H5 breaks, H23 moves from F6 to O10, H28 moves from O12 to O11, H29 moves from O11 to O13, H30 moves from O9 to O12 and H33 moves from O13 to H5.", "unstable_mode_per_cm": "601i", "that_mode_mostly_changes": ["H5–H33", "O13–H33", "Si2–H5"], "free_energy_at_25_C_kJ_per_mol": {"ωB97M-V": 89.2, "PBE0-D3(BJ)": 89.2, "r²SCAN-D4": 81.1, "LC-ωPBE-D3(BJ)": 91.9, "ωB97M-V in C-PCM": 99.5}, "energy_without_thermal_terms_by_ωB97M-V_kJ_per_mol": 42.6, "centre": "Si2", "centre's_charge": 0.38, "centre's_neighbours": [{"atoms": "Si2–H5", "group": "H, which leaves", "length_ang": 1.814, "bond_order": 0.4, "charge": -0.3}, {"atoms": "Si2–Si1", "group": "SiH₃", "length_ang": 2.338, "bond_order": 0.97, "charge": 0.39, "angle_from_the_leaving_atom": 79}, {"atoms": "Si2–Si3", "group": "SiH₃", "length_ang": 2.336, "bond_order": 0.97, "charge": 0.39, "angle_from_the_leaving_atom": 84}, {"atoms": "Si2–Si4", "group": "SiH₃", "length_ang": 2.334, "bond_order": 0.97, "charge": 0.39, "angle_from_the_leaving_atom": 83}, {"atoms": "Si2–F6", "group": "F", "length_ang": 1.792, "bond_order": 0.37, "charge": -0.63, "hydrogen_bonds_accepted": 1, "angle_from_the_leaving_atom": 178}], "other_changing_bonds": [{"atoms": "H5–H33", "length_ang": 1.122, "bond_order": 0.29}, {"atoms": "O11–H29", "length_ang": 1.482, "bond_order": 0.22}, {"atoms": "O13–H29", "length_ang": 1.047, "bond_order": 0.61}, {"atoms": "O13–H33", "length_ang": 1.124, "bond_order": 0.52}]}, {"point": "the products' complex", "molecules": "Si₄H₉F + C₂H₄O₂ + H₂ + 3 H₂O", "free_energy_at_25_C_kJ_per_mol": {"ωB97M-V": -23.5, "PBE0-D3(BJ)": -3.6, "r²SCAN-D4": -13.5, "LC-ωPBE-D3(BJ)": -16.3, "ωB97M-V in C-PCM": -18.7}, "energy_without_thermal_terms_by_ωB97M-V_kJ_per_mol": -60.6, "centre": "Si2", "centre's_charge": 0.54, "centre's_neighbours": [{"atoms": "Si2–H5", "group": "H₂, which leaves", "length_ang": 3.635, "bond_order": 0, "charge": 0.0}, {"atoms": "Si2–Si1", "group": "SiH₃", "length_ang": 2.356, "bond_order": 0.97, "charge": 0.39}, {"atoms": "Si2–Si3", "group": "SiH₃", "length_ang": 2.352, "bond_order": 0.97, "charge": 0.39}, {"atoms": "Si2–Si4", "group": "SiH₃", "length_ang": 2.353, "bond_order": 0.97, "charge": 0.38}, {"atoms": "Si2–F6", "group": "F", "length_ang": 1.674, "bond_order": 0.55, "charge": -0.62, "hydrogen_bonds_accepted": 0}]}], "barrier": {"at_25_C_kJ_per_mol": {"ωB97M-V": 89.2, "PBE0-D3(BJ)": 89.2, "r²SCAN-D4": 81.1, "LC-ωPBE-D3(BJ)": 91.9, "ωB97M-V in C-PCM": 99.5}, "range_over_the_methods_kJ_per_mol": 18.4, "that_range_as_percent_of_ωB97M-V's_barrier": 21, "by_ωB97M-V_it_runs": "from the separate reactants to saddle 1", "its_parts_by_ωB97M-V_kJ_per_mol": {"energy_in_a_vacuum": 62.6, "the_continuum": -20.0, "zero_point_energy": -7.1, "thermal_enthalpy": 1.6, "minus_T_times_entropy": 52.2}, "the_same_rise_by_the_structures'_B3LYP-D4_kJ_per_mol": 106.5}, "rates": [{"celsius": 25, "barrier_by_ωB97M-V_kJ_per_mol": 89.2, "log10_of_the_rate_per_second_with_1_mol_per_L_of_etchant_with_its_parts_together": {"ωB97M-V": -2.8, "PBE0-D3(BJ)": -2.8, "r²SCAN-D4": -1.4, "LC-ωPBE-D3(BJ)": -3.3, "ωB97M-V in C-PCM": -4.6}}, {"celsius": 80, "barrier_by_ωB97M-V_kJ_per_mol": 99.3, "log10_of_the_rate_per_second_with_1_mol_per_L_of_etchant_with_its_parts_together": {"ωB97M-V": -1.8, "PBE0-D3(BJ)": -1.8, "r²SCAN-D4": -0.6, "LC-ωPBE-D3(BJ)": -2.2, "ωB97M-V in C-PCM": -3.3}}], "net_reaction": {"about": "That bond's reaction with the neutral reagent, between separate molecules in the continuum with no explicit water, each at 1 mol/L but for water, which is pure. Against eight measured equilibria, ωB97M-V's net reactions are 28 kJ/mol (109%) too favourable for the four in which HF replaces a borate's OH, and 6 (47%) off on average for the rest. Against the NBS tables (Wagman et al., J. Phys. Chem. Ref. Data 11, Suppl. 2, 1982), ωB97M-V in SMD hydrates a lone HF 14 kJ/mol (43%) too weakly, and a water 4 kJ/mol (16%) too strongly, which by itself makes the side with HF too high.", "smiles": "F + [SiH3][SiH]([SiH3])[SiH3] >> F[Si]([SiH3])([SiH3])[SiH3] + [H][H]", "free_energy_at_25_C_kJ_per_mol": {"ωB97M-V": -65.8, "PBE0-D3(BJ)": -56.1, "r²SCAN-D4": -70.6, "LC-ωPBE-D3(BJ)": -60.0, "CCSD(T)": -62.2, "ωB97M-V in C-PCM": -70.2}, "energy_without_thermal_terms_by_ωB97M-V_kJ_per_mol": -60.6}, "other_saddles_or_held_points": {"about": "These are the structures' own B3LYP-D4 energies, with no thermal terms, above the reactants' complex. None is on the paths above.", "list": [{"between": ["the products' complex", "an adduct"], "is_a_saddle": true, "energy_kJ_per_mol": 76.6, "changing_bonds_ang": ["Si–H 1.81", "H–H 1.12", "O–H 1.49", "O–H 1.05", "O–H 1.12"]}, {"between": ["the reactants' complex", "an adduct"], "is_a_saddle": true, "energy_kJ_per_mol": 82.7, "changing_bonds_ang": ["Si–F 1.93", "O–H 1.19", "O–H 1.06", "O–H 1.44", "O–H 1.22"]}]}, "starts_in_the_search": 9307, "series": ["Si–H, with H or SiH₃ on the centre, in which what changes is the number of SiH₃ groups on the centre", "Si–H, with OH or SiH₃ on the centre, in which what changes is the number of SiH₃ groups on the centre", "Si–H, with F or SiH₃ on the centre, in which what changes is the number of SiH₃ groups on the centre", "Si–H, with SiH₃ or GeH₃ on the centre, in which what changes is the number of GeH₃ groups on the centre", "M–H with three M′H₃ groups, in which what changes is the elements M and M′", "Si–H, with SiH₃ or OSiH₃ on the centre, in which what changes is the number of OSiH₃ groups on the centre", "Si(SiH₃)₃–H with each etchant"], "structures_ang": {"the separate cluster": ["Si -0.854 -2.035 -0.219", "Si -0.554 0.232 0.304", "Si -0.176 1.452 -1.663", "Si 1.281 0.477 1.745", "H 0.366 -2.557 -0.890", "H -1.093 -2.835 1.012", "H -2.010 -2.222 -1.136", "H -1.780 0.748 0.977", "H 1.048 0.942 -2.337", "H 0.017 2.896 -1.365", "H -1.322 1.314 -2.602", "H 1.491 1.907 2.096", "H 1.077 -0.292 3.001", "H 2.510 -0.028 1.078"], "the reactants' complex": ["Si -0.580 -1.377 -3.233", "Si 0.553 -0.440 -1.405", "Si 1.946 1.289 -2.159", "Si 1.831 -2.100 -0.348", "H -0.430 0.126 -0.450", "F -2.523 -2.104 0.003", "C 2.561 1.482 2.134", "C 1.104 1.133 2.063", "O 0.848 -0.122 2.371", "O 0.233 1.941 1.738", "O -3.395 0.079 -0.594", "O -2.449 1.545 1.458", "O -1.628 -0.920 2.390", "H -1.635 -0.451 -3.728", "H 0.381 -1.627 -4.341", "H -1.221 -2.669 -2.875", "H 1.161 2.328 -2.879", "H 2.651 1.939 -1.024", "H 2.967 0.745 -3.095", "H 2.929 -1.520 0.466", "H 2.441 -2.975 -1.385", "H 0.977 -2.945 0.527", "H -2.881 -1.200 -0.292", "H 3.116 0.848 1.425", "H 2.719 2.539 1.892", "H 2.944 1.260 3.142", "H -0.138 -0.376 2.328", "H -3.066 0.407 -1.446", "H -3.043 0.705 0.094", "H -2.928 2.290 1.850", "H -1.484 1.751 1.541", "H -1.830 -1.486 1.619", "H -2.130 -0.094 2.211"], "saddle 1": ["Si 2.708 -2.561 1.752", "Si 1.380 -1.031 0.585", "Si 0.947 1.003 1.650", "Si -0.098 -1.924 -0.985", "H 0.174 -1.692 1.768", "F 2.618 -0.434 -0.565", "C 0.407 2.888 -3.192", "C 0.790 1.796 -2.241", "O 0.027 1.281 -1.430", "O 2.055 1.415 -2.339", "O -3.436 -0.173 0.916", "O -2.534 1.809 -0.669", "O -1.883 -1.283 2.571", "H 2.750 -2.213 3.200", "H 2.135 -3.932 1.642", "H 4.121 -2.638 1.279", "H -0.500 1.337 1.627", "H 1.339 0.901 3.086", "H 1.696 2.154 1.075", "H 0.336 -1.729 -2.397", "H -0.218 -3.395 -0.767", "H -1.464 -1.358 -0.845", "H 2.259 0.702 -1.672", "H 0.627 2.572 -4.223", "H 1.018 3.780 -2.983", "H -0.657 3.131 -3.088", "H -3.780 -0.832 0.293", "H -3.058 0.554 0.346", "H -2.493 -0.827 1.852", "H -1.606 1.676 -0.980", "H -2.523 2.656 -0.198", "H -2.276 -2.149 2.783", "H -0.861 -1.485 2.149"], "the products' complex": ["Si 2.151 -1.261 -0.754", "Si 1.855 1.074 -0.651", "Si 0.631 1.973 -2.447", "Si 1.225 1.866 1.474", "H 1.382 4.676 -0.500", "F 3.404 1.673 -0.861", "C -1.198 -3.616 2.722", "C -1.161 -2.754 1.494", "O -0.957 -1.477 1.752", "O -1.294 -3.200 0.354", "O -2.631 2.050 -0.034", "O -1.598 -1.796 -1.997", "O -0.716 0.124 -0.308", "H 3.595 -1.555 -0.967", "H 1.388 -1.856 -1.880", "H 1.727 -1.920 0.507", "H 0.041 0.894 -3.282", "H -0.465 2.853 -1.967", "H 1.529 2.786 -3.314", "H 2.321 2.704 2.032", "H 0.980 0.742 2.414", "H -0.004 2.697 1.402", "H -0.895 -2.067 -2.607", "H -1.495 -4.639 2.468", "H -0.194 -3.624 3.178", "H -1.890 -3.187 3.462", "H -2.771 2.287 0.896", "H -2.279 2.858 -0.440", "H -1.039 -0.452 -1.047", "H -1.484 -2.372 -1.204", "H -0.883 -0.899 0.919", "H -1.406 0.826 -0.199", "H 2.130 4.593 -0.613"]}, "run_times": ["search by a learned potential (OrbMol-v2) plus a model of solvation (33 atoms): 881 s on 32 vCPUs (AMD EPYC).", "convergence of saddles, with the descents to their ends, by B3LYP-D4 in C-PCM water, in PySCF, 3 runs (33 atoms): 908 to 1,235 s each on 16 vCPUs (AMD EPYC, Intel Xeon).", "relaxation of the lowest candidates by B3LYP-D4 in C-PCM water, in PySCF, 2 runs (33 atoms): 681 to 682 s each on 16 vCPUs (AMD EPYC).", "vibrations by B3LYP-D4 in C-PCM water, in PySCF, 3 runs (33 atoms): 1,004 to 1,103 s each on 32 vCPUs (AMD EPYC, Intel Xeon).", "search by a learned potential (OrbMol-v2) plus a model of solvation, 3 runs (14 to 19 atoms): 19 to 799 s each on 16 vCPUs (AMD EPYC).", "relaxation of the lowest candidates by B3LYP-D4 in C-PCM water, in PySCF, 5 runs (2 to 19 atoms): 12 to 205 s each on 4 vCPUs (AMD EPYC, Intel Xeon).", "vibrations by B3LYP-D4 in C-PCM water, in PySCF, 3 runs (14 to 19 atoms): 98 to 214 s each on 16 vCPUs (AMD EPYC).", "search by a learned potential (OrbMol-v2) plus a model of solvation, 2 runs (2 atoms): 11 to 13 s each on 4 vCPUs (AMD EPYC).", "vibrations by B3LYP-D4 in C-PCM water, in PySCF, 2 runs (2 atoms): 4 to 7 s each on 4 vCPUs (AMD EPYC).", "def2-TZVPD single points in PySCF, in four functionals in SMD water, and in ωB97M-V also in C-PCM and a vacuum, 3 runs (33 atoms): 794 to 855 s each on 8 vCPUs (AMD EPYC).", "def2-TZVPD single points in PySCF, in four functionals in SMD water, and in ωB97M-V also in C-PCM and a vacuum, 5 runs (2 to 19 atoms): 5 to 358 s each on 4 vCPUs (AMD EPYC)."]}